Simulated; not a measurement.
{"step": "Si2Cl6* → SiCl2SiCl3* + Cl*", "covered_by": "CH3CH(CH3)O*, 5 in the cell, or 3.7 a nm²", "face": "C54-TiSi₂(111)", "about": "Part of a network of reactions for the thermal atomic layer deposition of TiSi2 on itself. The slab was cut from the crystal at rev-vdW-DF2's lattice (a = 4.805, b = 8.267, c = 8.541 Å), and is 6.9 Å thick, with its lowest 42% of atoms held and Si outermost. In rev-vdW-DF2 it had the lowest surface energy of 26 endings of 9 low-index faces that aren't polar, each in its smallest cell, at chemical potentials midway between those of the film's equilibria with its two neighbouring solids. In rev-vdW-DF2's tests of this slab with Cl, CO and an adatom, a finer k-mesh than the energies' moved an energy of adsorption by up to 0.01 eV (1.1%), a wider cell (where the site was the same) by 0.006 eV (0.5%), and more held layers by 0.04 eV (3.5%), where the percentages are of those energies' mean size. The film is taken to be this form of the crystal, though it may grow in another, or be amorphous.", "method": "Plane-wave PAW DFT in our DFT code. rev-vdW-DF2 made the structures and vibrations, from starts that learned potentials proposed, and r²SCAN+rVV10, optB88-vdW and RPBE are single points on those structures. optB88-vdW is close kin to rev-vdW-DF2, so their agreement shows little. RPBE has no dispersion, so it binds large fragments too weakly, to the slab and to each other. A star marks what is adsorbed. Energies are electronic, with no zero-point energy unless they say so. PET-MAD ran with D3 dispersion. The slab is Ti24Si48, with its lowest 30 atoms held, in a cell of 1.36 nm² by 27.5 Å, with a dipole correction. Its k-mesh is 2×2 shifted for structures and 3×3 for energies, which are extrapolated from a Gaussian smearing of 0.2 eV. Each energy had a search for lower electronic states. rev-vdW-DF2's also tested for a magnet, and the other methods have spin only where it found one. In a bond or a structure the slab's atoms are marked (s) and the layer's (l), and z is from the slab's highest atom under the layer alone. Atoms count as bonded within 1.22 times the sum of their covalent radii plus 0.1 Å, and hollows of different stacking aren't told apart. Wavenumbers are with the slab held still, so by the reduced mass the stretch of a bond to one of its atoms is too low, by up to about half where that atom is much the lighter. The layer is held still too, so the stretch of a heavy atom's bond to one of its light atoms can be several times too low. The layer's copies are spectators, and whatever the equation names is added to them. Every structure has that same count, which stay whole on the slab but are arranged anew, and its energy is taken against the layer alone, as its own search arranged it, which needn't be the lowest way. What is added can squeeze the spectators into the rest of a small cell, which can cost more than on a wide face at this coverage. Only a metal atom that is added, bare or in a complex, may bond to spectators, and not if one of its ligands is their like. Any other bond to one counts as another species, and so as another step. Whether such a layer would form, or last at a process's temperature, isn't tested here. Each reactant and product is at its lowest found, in a cell of its own with the whole layer. But Si2Cl6* was sought by landing the free molecule, so a lower form may lie behind a barrier. A path may pass through such a form, and the values still count from the given one.", "the_layer_alone_in_rev-vdW-DF2": {"copies_by_their_bonds": {"O to 1 Si and 1 Ti": 3, "O to 1 Si": 2}, "it_rebuilds_the_face": "It moves atoms of the slab by up to about 1.1 Å."}, "search": "The learned potential PET-MAD began 18 scans and 40 guesses with the bonds half made, tried tops in 64 further arrangements of the spectators, and refined the lowest. DFT tried 3 of its lowest paths, and a lower one may exist. Moves between sites, of the spectators too, are taken to be faster than the step.", "known_errors": ["Against 15 barriers of small molecules on Ru, Rh, Ir and NiAl, derived from measurements (three are those of functionals that match molecular beams, one of them RPBE), the mean absolute error was 0.41 eV (46% of the mean size) in rev-vdW-DF2, 0.50 (55%) in r²SCAN+rVV10, 0.35 (39%) in optB88-vdW and 0.16 (18%) in RPBE. On average rev-vdW-DF2 put the 7 from the gas 0.56 eV (77%) too low, the 5 splittings on the surface 0.29 eV (31%) too low and the 3 recombinations 0.28 eV (22%) too high. In rev-vdW-DF2, 29 differences between them of over 0.2 eV (0.87 on average) were 58% off, and 86% had the right sign. So rev-vdW-DF2 missed our pass mark (0.2 eV and 25%, with differences under 50% off and 85% right in sign). RPBE met it. Trends between faces are barely tested. No measured case had a halogen, a precursor or a large ligand, or was on Mo or a silicide.", "That check is of clean faces. Among spectators only two values were checked, water's binding among O on Ru and CO's barrier to burning among O on Rh (with 0.44 of a layer, against the measured 0.5), and the mean absolute error was 0.18 eV (20% of the mean size) in rev-vdW-DF2, 0.33 (37%) in r²SCAN+rVV10, 0.18 (21%) in optB88-vdW and 0.27 (30%) in RPBE. These are too few for a pass.", "A lower arrangement may exist. A fragment that is no step's reactant has seldom had such a start.", "Of 161 random states and tops on covered faces, a search twice as long from another seed found one lower by over 0.1 eV for 29 (18%), by 1.12 eV at most, and only a higher one for 25. It found one for 1 of the 2 that had none.", "In 14 random cases with no spin in the narrower cells, VASP's r²SCAN+rVV10 gave the saddles' heights over their two ends within 0.008 eV of this program's on average (1.0% of their mean size), and 0.04 eV at worst."], "outcome": "The top is a saddle that was converged on DFT's forces, with a negative curvature along its mode. DFT relaxations from its two sides gave the structures before and after it. Those could stop at 0.05 eV/Å, so either may be a shelf and no true minimum.", "top_above_the_reactants_eV": {"covered": {"rev-vdW-DF2": 0.83, "r²SCAN+rVV10": 1.1, "optB88-vdW": 0.79, "RPBE": 1.17, "range": "0.38 eV, 39% of their mean size (0.31 eV without RPBE)"}, "clean": {"rev-vdW-DF2": 0.41, "r²SCAN+rVV10": 0.56, "optB88-vdW": 0.47, "RPBE": 0.89}}, "top_above_the_free_molecule_eV": {"covered": {"rev-vdW-DF2": 0.26, "r²SCAN+rVV10": 0.54, "optB88-vdW": -0.02, "RPBE": 1.44, "range": "1.46 eV, 258% of their mean size (0.56 eV without RPBE)", "signs": "too near zero to tell"}, "clean": {"rev-vdW-DF2": -0.08, "r²SCAN+rVV10": 0.06, "optB88-vdW": -0.18, "RPBE": 1.27}}, "rates": {"about": "By transition-state theory, at kT/h over the highest in free energy of the top and the two sides, with no tunnelling, diffusion or count of equivalent paths. Where two fragments meet, a constant is per site, and is to be multiplied by both coverages. The adsorbate's atoms vibrate harmonically on a rigid slab, with imaginary modes and those under 50 cm⁻¹ raised to that, which understates the entropy of what is loosely bound. They leave out the layer's own vibrations and the entropy of its arrangements. The products apart have no energy here, so no rise to them is counted.", "°C": [200, 300, 400], "forward": {"rev-vdW-DF2_zero_point_change_to_the_top_eV": -0.05, "rev-vdW-DF2_prefactor_over_the_top_at_300_°C_per_s": "1.3e+13", "log10_rate_constant_per_s": {"rev-vdW-DF2": [4.8, 6.3, 7.3], "r²SCAN+rVV10": [1.8, 3.9, 5.3], "optB88-vdW": [5.2, 6.6, 7.6], "RPBE": [1.2, 3.3, 4.8], "range": [4.0, 3.3, 2.8], "range_without_RPBE": [3.4, 2.7, 2.3]}}, "from_the_gas": {"about": "Of an ideal gas that is trapped at every collision, and then either leaves or takes this step, on 15 sites a nm². It assumes a free way to where the path begins, which may be a ready hole in the layer, so the real chance may be orders of magnitude lower.", "collisions_per_site_and_s_at_10_Pa": [4900.0, 4500.0, 4100.0], "log10_chance_per_collision_if_the_way_in_is_free": {"rev-vdW-DF2": [-6.7, -6.1, -5.6], "r²SCAN+rVV10": [-9.7, -8.5, -7.7], "optB88-vdW": [-3.8, -3.7, -3.5], "RPBE": [-19.3, -16.5, -14.4], "range": [15.5, 12.8, 10.9], "range_without_RPBE": [5.9, 4.8, 4.2]}}}, "in_rev-vdW-DF2": {"apart": {"Si2Cl6*": "it lies clear of the slab"}, "along_the_path": {"before": {"eV_against_the_top_on_the_structures_mesh": -0.82, "parting_Si5–Cl6_Å": 2.05, "bonded": "it lies clear of the slab"}, "top": {"eV_against_the_top_on_the_structures_mesh": 0.0, "parting_Si5–Cl6_Å": 2.73, "bonded": "Cl to 1 Si"}, "after": {"eV_against_the_top_on_the_structures_mesh": -0.1, "parting_Si5–Cl6_Å": 3.44, "bonded": "Cl to 1 Si and 1 Ti"}}, "at_the_top": {"bonds_to_the_slab_Å": {"Cl6–Si(s)": [2.44]}, "own_bonds_Å": {"Cl1–Si2": 2.07, "Si2–Cl3": 2.06, "Si2–Cl4": 2.08, "Si2–Si5": 2.4, "Si5–Cl7": 2.11, "Si5–Cl8": 2.12}, "bader_charge_e": -0.79, "bader_charges_e": {"Cl1": -0.73, "Si2": 1.97, "Cl3": -0.71, "Cl4": -0.74, "Si5": 1.44, "Cl6": -0.58, "Cl7": -0.72, "Cl8": -0.73}, "work_function_eV": {"the_layer_alone": 3.44, "with_it": 4.97}, "wavenumbers_cm-1": "114i 22 25 27 31 40 49 56 69 87 99 114 121 131 165 179 189 223 326 431 476 498 535 550", "to_the_nearest_spectators_Å": ["Cl7–H(l) 2.64", "Cl8–H(l) 2.79", "Cl6–H(l) 2.80"], "structure_Å": "Cl1 0.00 0.00 6.26; Si2 -0.64 -1.96 6.04; Cl3 -0.45 -2.86 7.89; Cl4 -2.67 -1.90 5.58; Si5 0.48 -3.10 4.25; Cl6 0.33 -3.28 1.53; Cl7 0.00 -5.07 4.87; Cl8 2.50 -2.87 4.82; Si(s) -0.36 -4.35 -0.55; H(l) 1.12 -6.35 2.84; H(l) 4.73 -2.48 3.19; H(l) -1.24 -5.59 1.85"}}, "notes": ["The two faces' tops are bound in unlike ways, so their difference includes a change of path.", "In RPBE the reactant lies above the free molecule at this structure, so barriers and rates from that state mean little there."], "doubts": ["Some of these results are doubtful; see the notes after them."], "notes_on_the_results": {"doubts": ["Si2Cl6*, with the layer, moves an atom of the slab by about 1.12 Å, so it doesn't simply lie on the face as that was cut.", "The top, with the layer, moves an atom of the slab by about 1.11 Å, so it doesn't simply lie on the face as that was cut.", "Past the top one product has yet to bond to the surface. DFT didn't follow the rest of the way, so the barrier may be too low."]}, "run_times": ["a search for a fragment's layers with the learned potential PET-MAD (204 atoms): 7,792 s on 16 vCPUs (AMD EPYC).", "anneals by molecular dynamics, and relaxations with a learned potential, and not DFT (127 atoms): 125 s on one shared H100.", "relaxations with a learned potential, and not DFT (127 atoms): 2 s on one shared H100.", "rev-vdW-DF2 relaxation of a slab in our DFT code, 4 runs (127 atoms): 166 to 323 s each on 16 vCPUs (AMD EPYC).", "rev-vdW-DF2 single point on a slab in our DFT code, with a search for lower electronic states, 4 runs (127 to 135 atoms): 37 to 433 s each on 16 vCPUs (AMD EPYC, Intel Xeon).", "a search for a fragment's poses with the learned potential PET-MAD (80 atoms): 564 s on 16 vCPUs (AMD EPYC).", "a search for a step's saddles with the learned potential PET-MAD, 2 runs (80 to 135 atoms): 1,390 to 2,954 s each on 16 vCPUs (AMD EPYC, Intel Xeon).", "a search for a fragment's poses among spectators with the learned potential PET-MAD (135 atoms): 1,229 s on 16 vCPUs (AMD EPYC).", "rev-vdW-DF2 search for a saddle and its ends in our DFT code, with the learned potential PET-MAD choosing the steps (135 atoms): 1,853 s on 16 vCPUs (Intel Xeon).", "r²SCAN+rVV10 single point on a slab in our DFT code, with a search for lower electronic states, 2 runs (127 to 135 atoms): 133 to 202 s each on 16 vCPUs (AMD EPYC, Intel Xeon).", "optB88-vdW single point on a slab in our DFT code, with a search for lower electronic states, 2 runs (127 to 135 atoms): 70 to 177 s each on 16 vCPUs (Intel Xeon).", "RPBE single point on a slab in our DFT code, with a search for lower electronic states, 2 runs (127 to 135 atoms): 58 to 93 s each on 16 vCPUs (AMD EPYC, Intel Xeon).", "rev-vdW-DF2 force constants of an adsorbate by finite differences in our DFT code, 2 runs (135 atoms): 626 to 740 s each on 16 vCPUs (AMD EPYC, Intel Xeon)."]}